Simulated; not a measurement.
{"title": "Ge₂H₆(g) → Ge₂H₅* + H*, at the two atoms of the upper terrace's last dimer (bare Si and bare Si) on Si(001)-2×1 with rebonded SB steps", "sort": "dissociative adsorption", "process": "epitaxy on Si from the vapour, or its doping, pretreatment or contamination", "equation": "Ge₂H₆(g) → Ge₂H₅* + H*", "surface": "Si(001)-2×1 with rebonded SB steps: a strip of the top layer, three dimers long, that repeats every eight surface spacings. The steps cross its dimer rows, and the lower terrace's first atoms are bonded to their edges. It is clean. The site is the two atoms of the upper terrace's last dimer (Si and Si), which are bare. In the equation, * marks a group on the surface.", "molecules": ["digermane"], "series": [{"series": "dissociative adsorption, as the reaction changes (crystal: Si; face: (001)-2×1 with rebonded SB steps; cover of the other sites: none; at the two atoms of the upper terrace's last dimer (bare Si and bare Si))", "what_changes": "the reaction", "here": "Ge₂H₆(g) → Ge₂H₅* + H*"}, {"series": "dissociative adsorption, as the site changes (reaction: Ge₂H₆(g) → Ge₂H₅* + H*; crystal: Si; face: (001)-2×1 with rebonded SB steps; cover of the other sites: none)", "what_changes": "the site", "here": "at the two atoms of the upper terrace's last dimer (bare Si and bare Si)"}, {"series": "dissociative adsorption, as the cover of the other sites changes (reaction: Ge₂H₆(g) → Ge₂H₅* + H*; crystal: Si; face: (001)-2×1 with rebonded SB steps; at the two atoms of the upper terrace's last dimer (bare Si and bare Si))", "what_changes": "the cover of the other sites", "here": "none"}], "method": {"slab": "The slab has 7 atomic layers, and was built at the bulk's r²SCAN+rVV10 lattice constants. Its lowest two layers are held, as is the underside's ending of H. The top's reconstruction and cover were chosen, and weren't tested against others. For this record DFT relaxed all but the 128 held atoms of the slab's 268 (Si₂₀₄H₆₄), in a periodic cell of 15.37 by 30.75 Å at 90° (4.73 nm²) that is 27.5 Å high.", "dft": "Plane-wave PAW DFT in our DFT code, with a cutoff of 510 eV (around which the plane waves fade out), the single k-point (0.25, 0.25), Gaussian smearing of 0.02 eV and a dipole correction. Each gas is one molecule in a box, at the same cutoff. Structures were converged on r²SCAN+rVV10's own forces, to 0.03 eV/Å unless a doubt says otherwise, by our optimiser, in which a learned potential only chooses the next point. Each energy is then a single point with a search for lower electronic states, magnetic ones included. The values in HSE06-D3(BJ), rev-vdW-DF2 and RPBE are such single points on r²SCAN+rVV10's structures, and not those methods' own minima or saddles. RPBE has no dispersion term, so can put a state that dispersion binds, as it does a large adsorbed molecule, far too high.", "search": "Paths were searched with the potential PET-MAD (PET-MAD-S 1.6, learned from r²SCAN without spin), with D3(BJ) added. From 2 choices of reacting atoms it relaxed 224 poses with the bonds half made, tried to climb from 32 of them to saddles, and drove the bonds from 36 other starts, and found 19 paths, repeats included. Some of those tries were on this slab with its other bare atoms of group IV capped by H, since the potential can let them catch the fragments. A saddle from there was only a first guess on the bare slab. 7 of the lowest paths were then tried in DFT. The record gives one that runs downhill from the gas if there is one, and otherwise the lowest, preferring those without side reactions. Each saddle has a negative curvature in DFT, and was followed down on both sides. A lower path, or another reaction altogether, may exist. Any barrier between the gas and the path's start wasn't searched for in DFT.", "zero_point_terms": "They are harmonic, from the vibrations of 15 atoms at and around the reacting bonds, with all the others held. Each is for r²SCAN+rVV10's own states, and needn't suit a method whose value is between others. ", "warnings": "The optimiser's points go through the program's interface for dynamics, which can warn of a trajectory's energy whenever the search jumps to an unrelated structure. A real change of electronic state at a given structure shows against its single point, and is then listed as a doubt."}, "known_errors": ["This sort of step missed our check against measurements. Against 3 measured activation energies of hydrides' and HCl's sticking on Si(001) and Ge(001), with zero-point terms added and the lowest of our mechanisms for each, r²SCAN+rVV10 was off by 0.33 eV on average (98% of their mean size), and too low in each. On the same structures the error was 0.26 eV (77%) in HSE06-D3(BJ), 0.21 eV (62%) in rev-vdW-DF2, 0.19 eV (57%) in RPBE. An apparent activation energy of sticking is only a rough measure of the saddle's energy from the gas.", "In 94 random steps of this kind, a second search with two to four times the tries found a path more than 0.1 eV lower, or one with no barrier, in 6, where barriers averaged 1.0 eV. Six slower ones hadn't ended, and neither search can find a mechanism that wasn't among its routes.", "On our structures, mostly of non-metals, VASP's single points repeated 133 of r²SCAN+rVV10's barriers to 0.008 eV on average (1% of their mean size), and 159 reaction energies to 0.012 eV (1%). A finer k-mesh moved such values by under 0.01 eV on average (under 1%), and by 0.17 eV at most.", "Energies are electronic ones, extrapolated to no smearing, with no zero-point, thermal or entropy terms and no spin–orbit coupling. They hold for this slab and coverage, and the slab's size wasn't varied for this case."], "doubts": ["Some of these results are doubtful; see the notes after them."], "reacting_bonds": {"site_and_mechanism": "Ge₂H₅ goes to a surface Si atom and H to the other", "bonds_to_form": ["Ge270–Si3", "H271–Si4"], "bonds_to_break": ["Ge270–H271"]}, "outcome": "One saddle was found on the path.", "values": [{"quantity": "barrier", "definition": "The energy of the saddle less that of the adsorbed complex. The path itself starts 0.28 eV above the latter, and no barrier between those two was calculated.", "eV": {"r²SCAN+rVV10": 0.47, "HSE06-D3(BJ)": 0.5, "rev-vdW-DF2": 0.47, "RPBE": 0.16}, "agreement": "The slab's 3 methods with dispersion span 0.03 eV, or 6% of r²SCAN+rVV10's value.", "zero_point_term_to_add_eV": {"r²SCAN+rVV10": -0.01}}, {"quantity": "saddle's energy from the gas", "definition": "The energy of the saddle less that of the reactants apart. It's negative where the saddle lies below the gas's level.", "eV": {"r²SCAN+rVV10": -0.27, "HSE06-D3(BJ)": -0.46, "rev-vdW-DF2": -0.24, "RPBE": 0.21}, "agreement": "The slab's 3 methods with dispersion agree on the sign, and span 0.22 eV, or 81% of r²SCAN+rVV10's value. RPBE, without dispersion, has the opposite sign to r²SCAN+rVV10.", "zero_point_term_to_add_eV": {"r²SCAN+rVV10": -0.01}}, {"quantity": "reverse barrier", "definition": "The energy of the saddle less that of the path's end.", "eV": {"r²SCAN+rVV10": 2.17, "HSE06-D3(BJ)": 2.17, "rev-vdW-DF2": 2.0, "RPBE": 1.92}, "agreement": "The slab's 3 methods with dispersion span 0.17 eV, or 8% of r²SCAN+rVV10's value.", "zero_point_term_to_add_eV": {"r²SCAN+rVV10": -0.05}}, {"quantity": "largest rise", "definition": "Each method's own largest rise from one state to a later one, between the reactants and the products, among the states that it calculated. In r²SCAN+rVV10 it's from the adsorbed complex to the saddle.", "eV": {"r²SCAN+rVV10": 0.47, "HSE06-D3(BJ)": 0.5, "rev-vdW-DF2": 0.47, "RPBE": 0.21}, "agreement": "The slab's 3 methods with dispersion span 0.03 eV, or 6% of r²SCAN+rVV10's value.", "zero_point_term_to_add_eV": {"r²SCAN+rVV10": -0.01}}, {"quantity": "adsorption energy", "definition": "The energy of the adsorbed complex less that of the reactants apart. It's negative where the gas binds, before it reacts. Only places near the reacting sites were searched.", "eV": {"r²SCAN+rVV10": -0.74, "HSE06-D3(BJ)": -0.97, "rev-vdW-DF2": -0.71, "RPBE": 0.05}, "agreement": "The slab's 3 methods with dispersion agree on the sign, and span 0.26 eV, or 35% of r²SCAN+rVV10's value. RPBE, without dispersion, has the opposite sign to r²SCAN+rVV10.", "zero_point_term_to_add_eV": {"r²SCAN+rVV10": 0.0}}, {"quantity": "reaction energy", "definition": "The energy of the path's end less that of the reactants apart. It's negative where the step releases energy. The product is the minimum in which this path ends, and may not be the lowest.", "eV": {"r²SCAN+rVV10": -2.44, "HSE06-D3(BJ)": -2.63, "rev-vdW-DF2": -2.24, "RPBE": -1.71}, "agreement": "The slab's 3 methods with dispersion agree on the sign, and span 0.39 eV, or 16% of r²SCAN+rVV10's value. RPBE, without dispersion, has the same sign as r²SCAN+rVV10.", "zero_point_term_to_add_eV": {"r²SCAN+rVV10": 0.04}}], "rate_constants": {"about": "log₁₀ of rates in s⁻¹ over one saddle at one site, by harmonic transition-state theory. Each takes its method's energies, and r²SCAN+rVV10's quantum vibrations of the atoms that the zero-point terms cover, with those under 50 cm⁻¹ raised to that. The spread is that of the methods with dispersion. It isn't the whole error, since tunnelling, other paths, anharmonic motion and the other atoms' entropy are left out. None is given where a barrier is too low for the theory, or from a molecule that the method binds by under 3kT. They haven't been checked against measurements, and aren't rates of growth or etching.", "tables": [{"of": "From the gas over the saddle. It's for a free site and an ideal gas at 1 Torr, and holds while adsorbed molecules mostly desorb again. None is given where they would mostly fill the site.", "rates": [{"celsius": 400, "log10_per_second": {"r²SCAN+rVV10": 2.9, "HSE06-D3(BJ)": 4.3, "rev-vdW-DF2": 2.7, "RPBE": -0.7}, "spread_in_decades": 1.6}, {"celsius": 600, "log10_per_second": {"r²SCAN+rVV10": 2.6, "HSE06-D3(BJ)": 3.7, "rev-vdW-DF2": 2.4, "RPBE": -0.2}, "spread_in_decades": 1.3}, {"celsius": 800, "log10_per_second": {"r²SCAN+rVV10": 2.4, "HSE06-D3(BJ)": 3.3, "rev-vdW-DF2": 2.3, "RPBE": 0.2}, "spread_in_decades": 1.0}, {"celsius": 1000, "log10_per_second": {"r²SCAN+rVV10": 2.4, "HSE06-D3(BJ)": 3.1, "rev-vdW-DF2": 2.2, "RPBE": 0.5}, "spread_in_decades": 0.9}]}, {"of": "From the adsorbed complex over the saddle. The molecule can desorb instead, so this doesn't rank gases by how readily they react. ", "rates": [{"celsius": 400, "log10_per_second": {"r²SCAN+rVV10": 8.6, "HSE06-D3(BJ)": 8.3, "rev-vdW-DF2": 8.6, "RPBE": null}, "spread_in_decades": 0.3}, {"celsius": 600, "log10_per_second": {"r²SCAN+rVV10": 9.4, "HSE06-D3(BJ)": 9.2, "rev-vdW-DF2": 9.4, "RPBE": null}, "spread_in_decades": 0.2}, {"celsius": 800, "log10_per_second": {"r²SCAN+rVV10": 9.9, "HSE06-D3(BJ)": 9.7, "rev-vdW-DF2": 9.9, "RPBE": null}, "spread_in_decades": 0.2}, {"celsius": 1000, "log10_per_second": {"r²SCAN+rVV10": 10.2, "HSE06-D3(BJ)": 10.1, "rev-vdW-DF2": 10.2, "RPBE": null}, "spread_in_decades": 0.1}]}, {"of": "Backwards from the path's end over the saddle.", "rates": [{"celsius": 400, "log10_per_second": {"r²SCAN+rVV10": -3.1, "HSE06-D3(BJ)": -3.1, "rev-vdW-DF2": -1.8, "RPBE": -1.2}, "spread_in_decades": 1.3}, {"celsius": 600, "log10_per_second": {"r²SCAN+rVV10": 0.6, "HSE06-D3(BJ)": 0.6, "rev-vdW-DF2": 1.6, "RPBE": 2.0}, "spread_in_decades": 1.0}, {"celsius": 800, "log10_per_second": {"r²SCAN+rVV10": 2.9, "HSE06-D3(BJ)": 2.9, "rev-vdW-DF2": 3.7, "RPBE": 4.1}, "spread_in_decades": 0.8}, {"celsius": 1000, "log10_per_second": {"r²SCAN+rVV10": 4.5, "HSE06-D3(BJ)": 4.5, "rev-vdW-DF2": 5.1, "RPBE": 5.5}, "spread_in_decades": 0.6}]}]}, "notes": ["HSE06-D3(BJ)'s values are less sure, since the program warned of the surface before the step, the saddle, the path's end and the adsorbed complex (dispersion reference change)."], "states": {"about": "All of these are r²SCAN+rVV10's, unless a key names another method. An atom's number is its place in the cell, and a bonded neighbour is any atom within about 1.3 times the sum of the covalent radii, which at a saddle can be a mere contact. Energies count from the surface before the step, with any arriving gas far away. An imaginary wavenumber is from DFT's curvature along a direction that the optimiser's model gave, so its size is a lower limit. Stiff vibrations are the harmonic ones above 1300 cm⁻¹, of the atoms around the reacting bonds alone. Bader's charges are left out where their basins were doubtful, and on a slab with covalent bonds between like atoms, where their signs can mislead. Löwdin's are on another scale, and are too positive by the electrons that their orbitals miss, as their mean shows. A slab's gap and edges are those of the whole thin slab at its k-points, surface states and underside included, so they aren't the material's own. Those points omit Γ, so they can overstate even the slab's gap, and serve only to compare states. Where a molecule has no bound empty level, its LUMO is a state of its box. The dipole is the whole cell's, and is positive where its positive end is on top.", "in_order": [{"state": "the surface before the step", "is": "a minimum", "bonded_neighbours_Å": {"Si3": "Si4 2.31, Si27 2.44, Si31 2.46", "Si4": "Si3 2.31, Si28 2.35, Si32 2.43, Si59 2.86"}, "loewdin_charges_e": {"Si3": -0.09, "Si4": 0.18, "mean of all atoms": 0.04}, "gap_eV": {"r²SCAN+rVV10": 0.39, "HSE06-D3(BJ)": 0.65}, "band_edges_from_the_vacuum_eV": {"r²SCAN+rVV10": {"highest_filled": -5.05, "lowest_empty": -4.66}, "HSE06-D3(BJ)": {"highest_filled": -5.15, "lowest_empty": -4.49}}, "dipole_e_Å": -0.39}, {"state": "the arriving gas", "is": "a molecule of Ge₂H₆", "lengths_Å": {"Ge270–H271": 1.52}, "stiff_vibrations_per_cm": [2136, 2141, 2145, 2146, 2155, 2156], "bonded_neighbours_Å": {"Ge270": "H272 1.52, H273 1.52, H271 1.52, Ge269 2.40", "H271": "Ge270 1.52"}, "loewdin_charges_e": {"Ge270": 0.28, "H271": -0.04, "mean of all atoms": 0.04}, "homo_lumo_gap_eV": {"r²SCAN+rVV10": 6.99, "HSE06-D3(BJ)": 7.16}}, {"state": "the adsorbed complex", "is": "a minimum off the path, the lowest that was found with the gas whole, which may lie at another site", "energy_eV": -0.74, "lengths_Å": {"Ge270–H271": 1.64, "H271–Si23": 1.74, "Ge270–Si23": 3.19}, "stiff_vibrations_per_cm": [1644, 2111, 2133, 2156, 2163, 2182], "bonded_neighbours_Å": {"Si23": "H271 1.74, Si54 2.38, Si55 2.38, Si27 2.51", "Ge270": "H272 1.52, H273 1.52, H271 1.64, Ge269 2.41", "H271": "Ge270 1.64, Si23 1.74"}, "loewdin_charges_e": {"Si23": 0.22, "Ge270": 0.38, "H271": -0.07, "mean of all atoms": 0.04}, "gap_eV": {"r²SCAN+rVV10": 0.37, "HSE06-D3(BJ)": 0.65}, "dipole_e_Å": 0.04, "other_bonds_since_the_reactants": "Si23–H271 formed"}, {"state": "the path's start", "is": "a minimum", "energy_eV": -0.46, "lengths_Å": {"Ge270–Si3": 3.69, "H271–Si4": 1.75, "Ge270–H271": 1.62}}, {"state": "the saddle", "is": "a saddle", "energy_eV": -0.27, "lengths_Å": {"Ge270–Si3": 3.03, "H271–Si4": 1.59, "Ge270–H271": 1.82}, "angles_deg": {"H271–Ge270–Si3": 74, "Ge270–H271–Si4": 122}, "imaginary_wavenumber_per_cm": 136, "stiff_vibrations_per_cm": [1687, 2030, 2113, 2141, 2146, 2173], "bonded_neighbours_Å": {"Si3": "Si4 2.40, Si27 2.45, Si31 2.47", "Si4": "H271 1.59, Si3 2.40, Si28 2.42, Si32 2.46, Ge270 2.98", "Ge270": "H272 1.52, H273 1.55, H271 1.82, Ge269 2.40, Si4 2.98", "H271": "Si4 1.59, Ge270 1.82"}, "loewdin_charges_e": {"Si3": -0.17, "Si4": 0.21, "Ge270": 0.38, "H271": -0.05, "mean of all atoms": 0.04}, "gap_eV": {"r²SCAN+rVV10": 0.4, "HSE06-D3(BJ)": 0.68}, "dipole_e_Å": 0.12}, {"state": "the path's end", "is": "a minimum", "energy_eV": -2.44, "lengths_Å": {"Ge270–Si3": 2.38, "H271–Si4": 1.49, "Ge270–H271": 3.97}, "stiff_vibrations_per_cm": [2094, 2101, 2119, 2126, 2143, 2156], "bonded_neighbours_Å": {"Si3": "Ge270 2.38, Si4 2.42, Si27 2.43, Si31 2.46", "Si4": "H271 1.49, Si3 2.42, Si28 2.42, Si32 2.45", "Ge270": "H273 1.53, H272 1.53, Si3 2.38, Ge269 2.41", "H271": "Si4 1.49"}, "loewdin_charges_e": {"Si3": 0.06, "Si4": 0.17, "Ge270": 0.16, "H271": -0.04, "mean of all atoms": 0.04}, "gap_eV": {"r²SCAN+rVV10": 0.4, "HSE06-D3(BJ)": 0.67}, "dipole_e_Å": -0.22}]}, "structures": {"about": "Positions in Å of the reacting groups and the atoms that hold them, with the vacuum along +z. The slab is periodic in its plane, so two bonded atoms may be printed a cell apart. The minima and saddles are r²SCAN+rVV10's.", "the path's start": "Si3 8.30 14.99 15.16; Si4 10.64 15.01 14.60; Si27 7.74 13.19 13.57; Si28 11.46 13.00 13.58; Si31 7.79 17.02 13.84; Si32 11.41 17.20 13.79; Ge269 9.81 12.68 17.73; Ge270 10.98 14.78 17.69; H271 11.44 15.08 16.16; H272 10.19 16.02 18.07; H273 12.36 14.78 18.34; H274 10.62 11.71 18.58; H275 8.44 12.90 18.35; H276 9.68 12.14 16.32", "the saddle": "Si3 8.32 14.99 15.06; Si4 10.69 14.98 14.69; Si27 7.74 13.15 13.55; Si28 11.45 12.97 13.58; Si31 7.79 17.07 13.84; Si32 11.43 17.15 13.80; Ge269 8.79 13.03 18.03; Ge270 9.99 15.06 17.59; H271 11.17 15.04 16.21; H272 9.33 16.42 17.76; H273 11.34 15.12 18.35; H274 9.27 12.39 19.34; H275 7.31 13.39 18.10; H276 9.05 12.08 16.87", "the path's end": "Si3 8.38 15.02 14.92; Si4 10.80 14.97 14.92; Si27 7.75 13.16 13.50; Si28 11.44 13.05 13.60; Si31 7.80 17.14 13.80; Si32 11.42 17.07 13.82; Ge269 6.70 12.54 17.29; Ge270 7.38 14.84 17.07; H271 11.28 15.01 16.33; H272 6.14 15.74 17.12; H273 8.32 15.25 18.19; H274 6.05 12.24 18.64; H275 5.70 12.22 16.18; H276 7.91 11.64 17.10"}, "notes_on_the_results": {"doubts": ["Each slab's structure was made without spin, and wasn't made again where a single point found a lower state, to keep the steps buckled. ", "The single point of the path's start has a force of 0.10 eV/Å, where the run that made its structure had 0.03. That run had no spin, and the single point has moments."]}, "run_times": ["relaxations with the learned potential PET-MAD and D3(BJ) (268 atoms): 100 s on 8 vCPUs (AMD EPYC).", "r²SCAN+rVV10 relaxation in our DFT code, with the learned potential PET-MAD choosing the steps, 6 runs (268 to 276 atoms): 184 to 1,365 s each on 16 vCPUs (AMD EPYC, Intel Xeon).", "a run of our DFT code that needed more memory, 11 runs (268 to 276 atoms): 145 to 720 s each on 16 vCPUs (AMD EPYC, Intel Xeon, Intel Xeon 6975P-C).", "r²SCAN+rVV10 single point in our DFT code, with a search for lower electronic states, 9 runs (268 to 276 atoms): 378 to 1,163 s each on 32 vCPUs (AMD EPYC, AMD EPYC 9755, Intel Xeon).", "search for the step's paths with the learned potential PET-MAD and D3(BJ), 2 runs (276 to 302 atoms): 3,215 to 14,144 s each on 16 vCPUs (AMD EPYC, Intel Xeon).", "r²SCAN+rVV10 relaxation of a molecule in our DFT code, with the learned potential PET-MAD choosing the steps (8 atoms): 21 s on 8 vCPUs (AMD EPYC).", "r²SCAN+rVV10 single point of a molecule in our DFT code, with a search for lower electronic states (8 atoms): 20 s on 8 vCPUs (AMD EPYC).", "r²SCAN+rVV10 search for saddles and their ends in our DFT code, with the learned potential PET-MAD choosing the steps (276 atoms): 11,064 s on 16 vCPUs (Intel Xeon).", "rev-vdW-DF2 single point of a molecule in our DFT code, with a search for lower electronic states (8 atoms): 14 s on 8 vCPUs (AMD EPYC).", "RPBE single point of a molecule in our DFT code, with a search for lower electronic states (8 atoms): 6 s on 8 vCPUs (AMD EPYC).", "HSE06-D3(BJ) single point of a molecule in our DFT code, with a search for lower electronic states (8 atoms): 18 s on 8 vCPUs (AMD EPYC).", "rev-vdW-DF2 single point in our DFT code, with a search for lower electronic states (268 atoms): 304 s on 32 vCPUs (AMD EPYC).", "RPBE single point in our DFT code, with a search for lower electronic states (268 atoms): 730 s on 16 vCPUs (AMD EPYC).", "HSE06-D3(BJ) single point in our DFT code, with a search for lower electronic states (268 atoms): 69 s on one H200.", "rev-vdW-DF2 single points on 3 structures in our DFT code, with a search for lower electronic states (276 atoms): 811 s on 32 vCPUs (AMD EPYC).", "RPBE single points on 3 structures in our DFT code, with a search for lower electronic states (276 atoms): 1,415 s on 16 vCPUs (AMD EPYC).", "HSE06-D3(BJ) single points on 3 structures in our DFT code, with a search for lower electronic states (276 atoms): 5,291 s on 32 vCPUs (AMD EPYC).", "r²SCAN+rVV10 force constants by finite differences in our DFT code, 4 runs (268 to 276 atoms): 1,873 to 7,704 s each on 16 vCPUs (AMD EPYC, AMD EPYC 9755, Intel Xeon).", "r²SCAN+rVV10 force constants by finite differences in our DFT code (8 atoms): 106 s on 8 vCPUs (AMD EPYC)."]}